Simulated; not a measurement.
{"material": "KTaO₃/AgTa₀.₂₅Sb₀.₇₅O₃ on SrTiO₃(001)", "family": "junctions of perovskite oxides", "design": {"substrate": "SrTiO3", "face": "001", "first": "KTaO3", "second": "AgTa0.25Sb0.75O3"}, "junction": "KTaO₃/AgTa₀.₂₅Sb₀.₇₅O₃ on SrTiO₃(001)", "structure": "perovskite", "substrate": "SrTiO₃", "face": "(001)", "method": {"program": "dft", "version": "0.2.0 for most permittivities and relaxations of superlattices", "settings": "PAW at 520 eV. Each layer is relaxed in r²SCAN as a strained bulk crystal. Its band edges are those of a dielectric-dependent hybrid, which is PBE0 with its share of exact exchange set once to the inverse of the layer's electronic permittivity in r²SCAN. r²SCAN adds the shifts from a finer k-mesh and from spin–orbit coupling. The potentials at the atoms of an r²SCAN superlattice line up the two layers, whose middles are held while the interfaces relax, and the barriers are the mean of its two interfaces'."}, "check_against_measurements": {"summary": "The barrier for holes was compared with five measured junctions (Schafranek et al., 2011; Treske et al., 2015; Baniecki et al., 2017; Kim et al., 2019; Hoffmann et al., 2026), which are too few for a verdict. Two of the five are photoemission values that their authors think 0.3 and 0.4 eV too small, and two more junctions were left out since laboratories disagree. Its mean error was 0.58 eV in a value, more than the measured values' mean size of 0.34 eV, and 0.43 eV in a change between two junctions, which beats predicting no change (0.73 eV) only through one of the five. Two barriers calculated as 1.1 eV were measured as 0.16 and 0.30 eV, and one calculated as −0.54 eV as 0.15 eV. HSE06, which hadn't been chosen beforehand, did better on the same five, with 0.37 eV in a value and 0.16 eV in a change. The barrier for electrons did worse than predicting no change, with a mean error of 1.2 eV on six junctions, whose values were derived from valence offsets and gaps, or from tunnelling fits that their authors call underestimates (Kim et al., 2017 and 2019; Cho et al., 2021). Alloys and the gaps are unchecked.", "properties": {"barrier for holes": {"bar": "missed, with too few cases, an error in a change of 0.43 eV, against a bar of 0.35 and 0.73 for predicting no change, and an error in a value of 0.58 eV, against a bar of 0.17", "least_change_taken_as_resolved": "0.75 eV"}}, "failed": {"barrier for electrons": "an error in a change of 0.83 eV, against a bar of 0.13 and 0.27 for predicting no change"}}, "warnings": "An alloy is one small ordered cell, the interfaces are undoped, and the atoms don't vibrate. Whether a layer could be grown, or would relax its strain, separate or take another structure, is untested. Each bulk layer keeps a centre of inversion, so a ferroelectric is calculated unpolarised. The superlattice's free planes can polarise. In five junctions with a titanate, barring their moves in the plane changed the r²SCAN line-up by up to 0.05 eV. Relaxed in the DFT code's r²SCAN, eleven alloys' lattice constants lay from 0.1% below to 0.8% above the interpolated ones, so an alloy's strains can be out by that much. Two B cations in equal amounts are in rock-salt order, whose gap may be far from a random alloy's. The layers share an AO plane at one interface and a BO₂ plane at the other, and the barriers are the mean of the two. Those planes leave no charge even where the cations' valences differ, so any electron gas is left out.", "definitions": "The barrier for electrons is the second layer's conduction edge less the first's, and that for holes is the first's valence edge less the second's. Of the four methods, the last is the result, and the only one that the check against measurements speaks of. The substrate only sets the lattice in the plane. Strain is positive under tension, against a lattice that in an alloy is interpolated linearly between calculated ones.", "barriers_from_the_first_layer_into_the_second_eV": {"r²SCAN": {"electrons": -0.87, "holes": -0.719}, "HSE06": {"electrons": -0.986, "holes": -0.507}, "dielectric-dependent hybrid": {"electrons": -1.045, "holes": -0.629}, "that hybrid with spin–orbit coupling": {"electrons": -0.897, "holes": -0.681}}, "calculated_alignment": "straddling (type I)", "layers": [{"material": "KTaO₃", "is_an_ordered_model_of_an_alloy": false, "strains_along_the_cell_vectors_in_the_plane_percent": [-2.11, -2.11], "principal_strains_in_the_plane_percent": [-2.11, -2.11], "strain_along_the_growth_percent": 0.8, "mean_bonds_A": {"Ta–O": 1.972}, "mean_B_O_B_angles_degrees": {"in the plane": 179.8, "across the plane": 180.0}, "electronic_permittivity_r2scan": 4.86, "share_of_exact_exchange": 0.206, "orbitals_of_the_edges_r2scan": {"valence": {"O 2p": 0.999}, "conduction": {"Ta 5d": 1.0}}, "gap_eV": {"r²SCAN": 2.68, "HSE06": 3.64, "dielectric-dependent hybrid": 3.999, "that hybrid with spin–orbit coupling": 3.854}, "structure_before_relaxing_A": {"symbols": ["O", "O", "O", "O", "O", "O", "O", "O", "O", "O", "O", "O", "Ta", "Ta", "Ta", "Ta", "K", "K", "K", "K"], "cell": [[5.524, 0.0, 0.0], [0.0, 5.524, 0.0], [0.0, 0.0, 8.082705]], "positions": [[1.2429, 1.5191, -0.202078], [4.0049, 1.2429, 0.202078], [1.5191, 4.2811, -0.202078], [4.2811, 4.0049, 0.202078], [0.276186, 0.0, 2.020676], [2.485814, 2.762, 2.020676], [1.2429, 1.5191, 4.24343], [4.0049, 1.2429, 3.839274], [1.5191, 4.2811, 4.24343], [4.2811, 4.0049, 3.839274], [-0.276186, 0.0, 6.062029], [3.038186, 2.762, 6.062029], [0.0, 0.0, 0.0], [2.762, 2.762, 0.0], [0.0, 0.0, 4.041352], [2.762, 2.762, 4.041352], [2.762, 0.0, 2.020676], [0.0, 2.762, 2.020676], [2.762, 0.0, 6.062029], [0.0, 2.762, 6.062029]]}, "structure_after_relaxing_A": {"symbols": ["O", "O", "O", "O", "O", "O", "O", "O", "O", "O", "O", "O", "Ta", "Ta", "Ta", "Ta", "K", "K", "K", "K"], "cell": [[5.524, 0.0, 0.0], [0.0, 5.524, 0.0], [0.0, 0.0, 8.043456]], "positions": [[1.378832, 1.383162, 8.042561], [4.140832, 1.378838, 0.000896], [1.383168, 4.145162, 8.042561], [4.145168, 4.140838, 0.000896], [0.00083, 0.000186, 2.010864], [2.76117, 2.762186, 2.010864], [1.378832, 1.383162, 4.022624], [4.140832, 1.378838, 4.020832], [1.383168, 4.145162, 4.022624], [4.145168, 4.140838, 4.020832], [5.52317, -0.000186, 6.032592], [2.76283, 2.761814, 6.032592], [0.0, 0.0, -0.0], [2.762, 2.762, -0.0], [0.0, 0.0, 4.021728], [2.762, 2.762, 4.021728], [2.761977, -3e-06, 2.010864], [2.3e-05, 2.761997, 2.010864], [2.762023, 3e-06, 6.032592], [-2.3e-05, 2.762003, 6.032592]]}}, {"material": "AgTa₀.₂₅Sb₀.₇₅O₃", "is_an_ordered_model_of_an_alloy": true, "strains_along_the_cell_vectors_in_the_plane_percent": [-0.09, -0.09], "principal_strains_in_the_plane_percent": [-0.09, -0.09], "strain_along_the_growth_percent": -0.16, "mean_bonds_A": {"Ta–O": 1.987, "Sb–O": 1.991}, "mean_B_O_B_angles_degrees": {"in the plane": 157.9, "across the plane": 157.6}, "electronic_permittivity_r2scan": 5.21, "share_of_exact_exchange": 0.192, "orbitals_of_the_edges_r2scan": {"valence": {"O 2p": 0.459, "Ag 4d": 0.537}, "conduction": {"O 2s": 0.234, "O 2p": 0.241, "Ta 6s": 0.032, "Ta 5d": 0.005, "Sb 5s": 0.3, "Ag 5s": 0.165, "Ag 4d": 0.018}}, "gap_eV": {"r²SCAN": 1.091, "HSE06": 2.148, "dielectric-dependent hybrid": 2.325, "that hybrid with spin–orbit coupling": 2.277}, "structure_before_relaxing_A": {"symbols": ["O", "O", "O", "O", "O", "O", "O", "O", "O", "O", "O", "O", "Ta", "Sb", "Sb", "Sb", "Ag", "Ag", "Ag", "Ag"], "cell": [[5.524, 0.0, 0.0], [0.0, 5.524, 0.0], [0.0, 0.0, 7.824246]], "positions": [[1.2429, 1.5191, -0.195586], [4.0049, 1.2429, 0.195586], [1.5191, 4.2811, -0.195586], [4.2811, 4.0049, 0.195586], [0.276229, 0.0, 1.956062], [2.485771, 2.762, 1.956062], [1.2429, 1.5191, 4.107709], [4.0049, 1.2429, 3.716537], [1.5191, 4.2811, 4.107709], [4.2811, 4.0049, 3.716537], [-0.276229, 0.0, 5.868185], [3.038229, 2.762, 5.868185], [0.0, 0.0, 0.0], [2.762, 2.762, 0.0], [0.0, 0.0, 3.912123], [2.762, 2.762, 3.912123], [2.762, 0.0, 1.956062], [0.0, 2.762, 1.956062], [2.762, 0.0, 5.868185], [0.0, 2.762, 5.868185]]}, "structure_after_relaxing_A": {"symbols": ["O", "O", "O", "O", "O", "O", "O", "O", "O", "O", "O", "O", "Ta", "Sb", "Sb", "Sb", "Ag", "Ag", "Ag", "Ag"], "cell": [[5.524, 0.0, 0.0], [0.0, 5.524, 0.0], [-0.007386, -0.065894, 7.80717]], "positions": [[1.526456, 1.170142, 7.561352], [4.283682, 1.529308, 0.256802], [1.232932, 3.928798, 7.550368], [3.990158, 4.287964, 0.245818], [0.352759, -0.015007, 1.959646], [2.342256, 2.765777, 1.955912], [1.152377, 1.573116, 4.196326], [3.910018, 1.123167, 3.604037], [1.606596, 4.334939, 4.203133], [4.364237, 3.884991, 3.610844], [5.163855, -0.050887, 5.847524], [3.174358, 2.692329, 5.851257], [0.0, 0.0, 0.0], [2.762, 2.762, 0.0], [-0.003693, -0.032947, 3.903585], [2.758307, 2.729053, 3.903585], [2.745569, -0.043851, 1.938963], [-0.0102, 2.723336, 1.933512], [2.771045, -0.022042, 5.868206], [0.002814, 2.734771, 5.873657]]}}], "superlattice": {"thicknesses_A": {"AgTa₀.₂₅Sb₀.₇₅O₃": 21.5, "KTaO₃": 26.1}, "atoms_held": [1, 3, 6, 8, 11, 14, 17, 20, 23, 26, 29, 31, 34, 36, 39, 42, 45, 48, 51, 53, 56, 59, 63, 66, 70, 73, 76, 79, 82, 85, 89, 92, 95, 98, 102, 105, 108, 111, 115, 118], "structure_before_relaxing_A": {"symbols": ["O", "O", "O", "O", "O", "O", "O", "O", "O", "O", "O", "O", "O", "O", "O", "O", "O", "O", "O", "O", "O", "O", "O", "O", "O", "O", "O", "O", "O", "O", "O", "O", "O", "Ta", "Ta", "Ta", "Sb", "Sb", "Sb", "Sb", "Sb", "Sb", "Sb", "Sb", "Ag", "Ag", "Ag", "Ag", "Ag", "Ag", "Ag", "Ag", "Ag", "Ag", "Ag", "O", "O", "O", "O", "O", "O", "O", "O", "O", "O", "O", "O", "O", "O", "O", "O", "O", "O", "O", "O", "O", "O", "O", "O", "O", "O", "O", "O", "O", "O", "O", "O", "O", "O", "O", "O", "O", "O", "O", "Ta", "Ta", "Ta", "Ta", "Ta", "Ta", "Ta", "Ta", "Ta", "Ta", "Ta", "Ta", "Ta", "K", "K", "K", "K", "K", "K", "K", "K", "K", "K", "K", "K", "K"], "cell": [[5.524, 0.0, 0.0], [0.0, 5.524, 0.0], [-0.020312, -0.181208, 47.61095]], "positions": [[1.513531, 1.054827, 47.365132], [1.526456, 1.170142, 7.561352], [1.51907, 1.104248, 15.368522], [4.276296, 1.463414, 8.063972], [4.26891, 1.39752, 15.871142], [1.220007, 3.813483, 47.354148], [1.232932, 3.928798, 7.550368], [1.225546, 3.862904, 15.357538], [3.982772, 4.22207, 8.052988], [3.975386, 4.156176, 15.860158], [0.352759, 5.508993, 1.959646], [0.345373, 5.443099, 9.766816], [0.337987, 5.377205, 17.573986], [2.342256, 2.765777, 1.955912], [2.33487, 2.699883, 9.763082], [2.327484, 2.633989, 17.570252], [1.152377, 1.573116, 4.196326], [1.144991, 1.507222, 12.003496], [1.137605, 1.441328, 19.810666], [3.910018, 1.123167, 3.604037], [3.902632, 1.057273, 11.411207], [3.895246, 0.991379, 19.218377], [1.606596, 4.334939, 4.203133], [1.59921, 4.269045, 12.010303], [1.591824, 4.203151, 19.817473], [4.364237, 3.884991, 3.610844], [4.356851, 3.819097, 11.418014], [4.349465, 3.753203, 19.225184], [5.163855, 5.473113, 5.847524], [5.156469, 5.407219, 13.654694], [3.174358, 2.692329, 5.851257], [3.166972, 2.626435, 13.658427], [3.159586, 2.560541, 21.465597], [0.0, -0.0, 0.0], [5.516614, 5.458106, 7.80717], [5.509228, 5.392212, 15.61434], [2.754614, 2.696106, 7.80717], [2.747228, 2.630212, 15.61434], [5.520307, 5.491053, 3.903585], [5.512921, 5.425159, 11.710755], [5.505535, 5.359265, 19.517925], [2.758307, 2.729053, 3.903585], [2.750921, 2.663159, 11.710755], [2.743535, 2.597265, 19.517925], [2.745569, 5.480149, 1.938963], [2.738183, 5.414255, 9.746133], [2.730797, 5.348361, 17.553303], [5.5138, 2.723336, 1.933512], [5.506414, 2.657442, 9.740682], [5.499028, 2.591548, 17.547852], [2.771045, -0.022042, 5.868206], [2.763659, 5.436064, 13.675376], [0.002814, 2.734771, 5.873657], [-0.004572, 2.668877, 13.680827], [5.512042, 2.602983, 21.487997], [1.35852, 1.201954, 23.479686], [1.35852, 1.201954, 31.523142], [1.35852, 1.201954, 39.566598], [4.12052, 1.19763, 23.481477], [4.12052, 1.19763, 31.524933], [4.12052, 1.19763, 39.568389], [4.140832, 1.378838, 0.000896], [1.362856, 3.963954, 23.479686], [1.362856, 3.963954, 31.523142], [1.362856, 3.963954, 39.566598], [4.124856, 3.959629, 23.481477], [4.124856, 3.959629, 31.524933], [4.124856, 3.959629, 39.568389], [4.145168, 4.140838, 0.000896], [5.504519, 5.342978, 25.491445], [5.504519, 5.342978, 33.534901], [5.504518, 5.342978, 41.578357], [2.740858, 2.580977, 25.491445], [2.740858, 2.580978, 33.534901], [2.740858, 2.580978, 41.578357], [1.35852, 1.201954, 27.503205], [1.35852, 1.201954, 35.546661], [1.35852, 1.201954, 43.590117], [4.12052, 1.19763, 27.501413], [4.12052, 1.19763, 35.544869], [4.12052, 1.19763, 43.588325], [1.362856, 3.963953, 27.503205], [1.362856, 3.963953, 35.546661], [1.362856, 3.963953, 43.590117], [4.124856, 3.959629, 27.501413], [4.124856, 3.959629, 35.544869], [4.124856, 3.959629, 43.588325], [5.502858, 5.342606, 21.469717], [5.502858, 5.342606, 29.513173], [5.502858, 5.342606, 37.556629], [5.502859, 5.342606, 45.600085], [2.742518, 2.580606, 29.513173], [2.742518, 2.580606, 37.556629], [2.742518, 2.580606, 45.600085], [5.503688, 5.342792, 23.480581], [5.503688, 5.342792, 31.524037], [5.503688, 5.342792, 39.567493], [2.741688, 2.580792, 23.480581], [2.741688, 2.580791, 31.524037], [2.741688, 2.580792, 39.567493], [2.762, 2.762, -0.0], [5.503689, 5.342792, 27.502309], [5.503689, 5.342792, 35.545765], [5.503689, 5.342792, 43.589221], [2.741688, 2.580792, 27.502309], [2.741688, 2.580792, 35.545765], [2.741688, 2.580792, 43.589221], [2.741666, 5.342788, 25.491445], [2.741665, 5.342788, 33.534901], [2.741666, 5.342789, 41.578357], [5.503712, 2.580788, 25.491445], [5.503712, 2.580788, 33.534901], [5.503712, 2.580788, 41.578357], [2.741712, 5.342795, 21.469717], [2.741712, 5.342795, 29.513173], [2.741712, 5.342794, 37.556629], [2.741712, 5.342795, 45.600085], [5.503666, 2.580794, 29.513173], [5.503666, 2.580794, 37.556629], [5.503666, 2.580794, 45.600085]]}, "structure_after_relaxing_A": {"symbols": ["O", "O", "O", "O", "O", "O", "O", "O", "O", "O", "O", "O", "O", "O", "O", "O", "O", "O", "O", "O", "O", "O", "O", "O", "O", "O", "O", "O", "O", "O", "O", "O", "O", "Ta", "Ta", "Ta", "Sb", "Sb", "Sb", "Sb", "Sb", "Sb", "Sb", "Sb", "Ag", "Ag", "Ag", "Ag", "Ag", "Ag", "Ag", "Ag", "Ag", "Ag", "Ag", "O", "O", "O", "O", "O", "O", "O", "O", "O", "O", "O", "O", "O", "O", "O", "O", "O", "O", "O", "O", "O", "O", "O", "O", "O", "O", "O", "O", "O", "O", "O", "O", "O", "O", "O", "O", "O", "O", "O", "Ta", "Ta", "Ta", "Ta", "Ta", "Ta", "Ta", "Ta", "Ta", "Ta", "Ta", "Ta", "Ta", "K", "K", "K", "K", "K", "K", "K", "K", "K", "K", "K", "K", "K"], "cell": [[5.524, 0.0, 0.0], [0.0, 5.524, 0.0], [-0.020312, -0.181208, 47.61095]], "positions": [[1.442156, 1.127172, 47.457791], [1.526456, 1.170142, 7.561352], [1.539129, 1.0789, 15.36259], [4.276296, 1.463414, 8.063972], [4.30069, 1.428134, 15.83146], [1.275983, 3.889532, 47.455487], [1.232932, 3.928798, 7.550368], [1.200904, 3.837104, 15.406473], [3.982772, 4.22207, 8.052988], [3.945089, 4.177981, 15.870258], [0.283752, 5.53672, 1.961569], [0.345373, 5.443099, 9.766816], [0.264082, 5.432939, 17.57258], [2.47548, 2.780644, 1.96323], [2.33487, 2.699883, 9.763082], [2.382275, 2.504837, 17.565964], [1.124239, 1.600977, 4.15763], [1.144991, 1.507222, 12.003496], [1.120939, 1.454824, 19.82736], [3.875188, 1.087976, 3.631125], [3.902632, 1.057273, 11.411207], [3.881132, 0.96035, 19.374848], [1.632989, 4.361208, 4.167015], [1.59921, 4.269045, 12.010303], [1.610523, 4.209564, 19.59845], [4.401716, 3.850541, 3.632201], [4.356851, 3.819097, 11.418014], [4.369106, 3.727985, 19.307635], [5.177635, 5.47382, 5.84928], [5.156469, 5.407219, 13.654694], [3.165369, 2.694558, 5.854764], [3.166972, 2.626435, 13.658427], [2.944385, 2.630093, 21.493972], [0.013458, -0.017638, -0.01858], [5.516614, 5.458106, 7.80717], [5.504304, 5.401013, 15.616028], [2.754614, 2.696106, 7.80717], [2.749457, 2.626733, 15.611693], [5.516475, 5.489338, 3.904819], [5.512921, 5.425159, 11.710755], [5.522635, 5.356265, 19.524792], [2.76237, 2.727743, 3.911257], [2.750921, 2.663159, 11.710755], [2.73608, 2.592621, 19.516903], [2.759032, 5.464444, 1.898598], [2.738183, 5.414255, 9.746133], [2.73534, 5.360132, 17.566], [5.522156, 2.702688, 1.899259], [5.506414, 2.657442, 9.740682], [5.507434, 2.608606, 17.56323], [2.770816, -0.021118, 5.869081], [2.763659, 5.436064, 13.675376], [0.005945, 2.736246, 5.873707], [-0.004572, 2.668877, 13.680827], [5.489565, 2.629143, 21.542669], [1.363716, 1.211312, 23.437905], [1.35852, 1.201954, 31.523142], [1.360678, 1.198665, 39.559641], [4.126257, 1.201957, 23.545995], [4.12052, 1.19763, 31.524933], [4.122628, 1.19946, 39.569766], [4.244006, 1.497626, 0.067881], [1.362354, 3.961044, 23.477057], [1.362856, 3.963954, 31.523142], [1.35972, 3.960793, 39.559528], [4.11126, 3.987388, 23.59855], [4.124856, 3.959629, 31.524933], [4.122002, 3.961575, 39.56965], [4.038477, 4.259504, 0.065102], [5.549182, 5.360288, 25.497965], [5.504519, 5.342978, 33.534901], [5.517899, 5.341784, 41.57325], [2.716251, 2.570327, 25.497135], [2.740858, 2.580978, 33.534901], [2.725812, 2.580157, 41.573366], [1.366371, 1.203311, 27.526073], [1.35852, 1.201954, 35.546661], [1.356089, 1.201203, 43.604216], [4.129044, 1.2034, 27.499128], [4.12052, 1.19763, 35.544869], [4.116492, 1.193018, 43.552475], [1.366621, 3.965125, 27.515113], [1.362856, 3.963953, 35.546661], [1.362567, 3.963361, 43.604832], [4.128593, 3.965258, 27.489535], [4.124856, 3.959629, 35.544869], [4.126493, 3.955105, 43.553101], [5.394517, 5.249246, 21.498826], [5.500515, 5.342112, 29.514918], [5.502858, 5.342606, 37.556629], [5.433119, 5.347631, 45.590154], [2.75145, 2.584825, 29.514642], [2.742518, 2.580606, 37.556629], [2.808837, 2.584018, 45.590343], [5.504104, 5.352929, 23.49594], [5.503688, 5.342792, 31.524037], [5.504206, 5.342336, 39.564634], [2.759066, 2.59845, 23.49309], [2.741688, 2.580791, 31.524037], [2.740245, 2.580361, 39.566401], [2.743742, 2.744658, -0.013121], [5.510965, 5.347205, 27.507646], [5.503689, 5.342792, 35.545765], [5.498546, 5.340163, 43.580217], [2.744994, 2.583662, 27.506411], [2.741688, 2.580792, 35.545765], [2.744043, 2.578083, 43.5839], [2.747368, 5.350914, 25.507454], [2.741665, 5.342788, 33.534901], [2.74078, 5.341459, 41.572275], [5.510967, 2.587452, 25.498819], [5.503712, 2.580788, 33.534901], [5.50283, 2.579464, 41.572288], [2.740078, 5.388256, 21.556689], [2.744882, 5.344378, 29.516023], [2.741712, 5.342794, 37.556629], [2.740397, 5.330299, 45.572941], [5.506191, 2.582673, 29.515695], [5.503666, 2.580794, 37.556629], [5.501193, 2.568207, 45.573018]]}}, "run_times": ["r²SCAN relaxation of a strained layer in the DFT code, 4 runs (20 atoms): 23 to 53 s each on 16 vCPUs (AMD EPYC).", "r²SCAN bands and permittivity of a strained layer in the DFT code, 2 runs (20 atoms): 101 to 141 s each on 16 vCPUs (Intel Xeon).", "r²SCAN, HSE06, dielectric-dependent hybrid and spin–orbit levels of a strained layer in the DFT code, 2 runs (20 atoms): 185 to 190 s each on 16 vCPUs (Intel Xeon).", "r²SCAN relaxation of the superlattice (120 atoms): 307 s on 16 vCPUs (AMD EPYC)."]}